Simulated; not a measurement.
{"formula": "Ag4SiO4", "space_group": "P4_2/n", "property": "dielectric response", "method": {"name": "r²SCAN perturbation theory, at 0 K", "program": "dft"}, "notes": ["In our tests on crystals that have gaps under 1.5 eV and no Pb or Bi, the electronic permittivity was up to 40% off.", "The indices and the reflectance, at normal incidence, hold well below the gap and above the vibrations, and the polarisability is by Clausius and Mossotti's relation.", "Tensors have x along a and y in the plane of a and b, and a Born tensor is that of the atom at its site's listed position, with a row for each direction of the field.", "The listed frequencies are harmonic, at Γ and transverse, with each degenerate set given once. Stability away from Γ wasn't calculated.", "The remaining notes are on the crystal's structure and ground state.", "r²SCAN puts Cu's and Ag's filled d levels too high, so such a compound's gap is typically 0.8 to 1.5 eV too narrow, and can close."], "caution": "Some of these results are doubtful; see the notes after them.", "structure": {"origin_choice": 2, "cell": {"a": 7.415, "c": 4.758}, "sites": [["Ag", "8g", 0.0733, 0.6389, 0.208], ["Si", "2a", 0.25, 0.25, 0.25], ["O", "8g", 0.0794, 0.1871, 0.0549]], "relaxed_in": "r²SCAN", "starting_structure": "a measured one from the Crystallography Open Database"}, "values": {"static_permittivity": 8.92, "electronic_permittivity": 5.32, "ionic_permittivity": 3.6, "refractive_index": 2.31, "principal_refractive_indices": [2.306, 2.306, 2.306], "birefringence": 0.0, "reflectance_below_the_gap": 0.156, "electronic_polarisability_Å3_per_formula_unit": 18.4, "static_permittivity_tensor": [[9.07, 0, 0], [0, 9.07, 0], [0, 0, 8.62]], "electronic_permittivity_tensor": [[5.32, 0, 0], [0, 5.32, 0], [0, 0, 5.32]], "born_charges_e": [{"site": "Ag", "mean": 1.14, "tensor": [[1.12, -0.19, 0.13], [-0.24, 1.14, -0.43], [0.07, -0.45, 1.17]]}, {"site": "Si", "mean": 3.31, "tensor": [[3.77, 0.74, 0], [-0.74, 3.77, 0], [0, 0, 2.39]]}, {"site": "O", "mean": -1.97, "tensor": [[-2.52, -0.28, -0.61], [0.13, -1.62, -0.23], [-0.25, -0.17, -1.77]]}], "infrared_active_frequencies_cm-1": [53, 72, 79, 85, 241, 252, 348, 435, 496, 512, 862, 867], "permittivity_that_each_adds": [0.26, 0.14, 0.79, 0.35, 0.37, 0.68, 0.08, 0.02, 0.27, 0.13, 0.1, 0.42], "other_optical_frequencies_cm-1": [45, 63, 67, 68, 70, 71, 79, 87, 88, 99, 129, 147, 175, 250, 279, 293, 340, 447, 459, 484, 504, 517, 829, 834, 868, 884], "highest_polar_longitudinal_frequency_cm-1": 920}, "ground_state": {"method": "r²SCAN", "program": "dft", "energy_above_hull_meV_per_atom": 0, "magnetic_order": "none"}, "notes_on_the_results": {"notes": ["The k-mesh may be coarse for the vibrations. It wasn't refined further, since a small error in their forces would change the static permittivity by under 4%.", "The least direct gap is only 1.47 eV in r²SCAN, whose gaps are usually too narrow, so the electronic permittivity and the figures that follow from it may be too large. In our tests r²SCAN's ε∞ was 7% above measurement in GaAs, but 29% in Cu₂O, whose band edge has d states.", "Of the 3.60 that the ions add to the mean permittivity, 0.79 comes from the vibration at 79 cm⁻¹ (kinetic energy 87% Ag), 0.68 from that at 252 cm⁻¹ (79% O, 11% Si and 10% Ag) and 0.42 from that at 867 cm⁻¹ (58% O and 42% Si). The lowest vibration that adds 0.1 or more is at 53 cm⁻¹ (98% Ag), and adds 0.26. The polar vibrations' mean frequency, weighted by what each adds and taken over inverse squares, is 107 cm⁻¹.", "The lowest optical vibration's kinetic energy is 100% Ag, and the highest one's 58% O and 42% Si.", "The structure's symmetry forbids piezoelectricity."], "on_the_method": {"known_error": "In our tests against measurements, in r²SCAN, electronic permittivities over 5, in transition metals' compounds, were typically 16% too high (12 crystals), and static ones under 20 in those compounds were 13% off (10, mostly measured at room temperature)."}}, "run_times": {"this_property": ["r²SCAN DFPT Γ-point phonons, permittivity and Born charges with their ground state (18 atoms, 90 k-points, further k-points of its own for the field's response): 4.6 min on 4 vCPUs (Intel Xeon 6975P-C)."]}}